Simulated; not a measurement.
{"formula": "SrBiIn2O6", "space_group": "R3", "property": "band gap and magnetic moments under pressure", "method": {"name": "r²SCAN, from cells of slightly less and more volume with the shape and atoms relaxed, at 0 K", "program": "dft", "known_error": "In our tests of r²SCAN on nine mostly stiff crystals without moments, the gap's dE/d ln V was on average 1.0 eV from the measured one and its dE/dP 7 meV per GPa, though a soft crystal's error per GPa can be many times that, and those tests say nothing of a magnet's slopes."}, "notes": ["The slopes leave out spin–orbit coupling, which can change them.", "The remaining notes are on the crystal's structure and ground state.", "The gap of an oxide of Zn, Cd, In or tetravalent Sn in r²SCAN is often half the real one.", "r²SCAN can choose the wrong magnetic order, or give one to a crystal that really has none."], "caution": "Some of these results are doubtful; see the notes after them.", "values": {"gap_slope_with_pressure_meV_per_GPa": 2.8, "gap_slope_with_log_volume_eV": -0.34, "least_direct_gap_slope_with_log_volume_eV": -0.39, "log_moment_slope_with_log_volume": 0.22, "hydrostatic_bulk_modulus_GPa": 122}, "structure": {"cell": {"a": 5.788, "c": 14.761}, "sites": [["Sr", "3a", 0, 0, 0], ["Bi", "3a", 0, 0, 0.4784], ["In", "3a", 0, 0, 0.2648], ["In", "3a", 0, 0, 0.7698], ["O", "9b", 0.014, 0.382, 0.5294], ["O", "9b", 0.0331, 0.605, 0.0382]], "relaxed_in": "r²SCAN", "starting_structure": "a calculated one from the Alexandria database"}, "ground_state": {"method": "r²SCAN", "program": "dft", "energy_above_hull_meV_per_atom": 75, "band_gap_eV": 0.38, "band_gap_with_spin_orbit_eV": 0.38, "magnetic_order": "antiferromagnetic"}, "notes_on_the_results": {"notes": ["With 1% less and more volume (steps of 0.01 in ln V), and the shape and atoms relaxed, in the same magnetic order, the pressure changes by +1.25 and −1.20 GPa, which is a bulk modulus of 122 GPa. Each 1% of volume changes a by 0.22% and c by 0.56%.", "The r²SCAN gap changes by +3 meV when squeezed and by −3 meV when stretched, so dE/d ln V is −0.34 eV and dE/dP is 2.8 meV per GPa.", "The least direct gap changes by +4 meV when squeezed and by −4 meV when stretched, so its dE/d ln V is −0.39 eV and its dE/dP is 3.2 meV per GPa.", "The integral of the spin density's size, which is 0.10 μB per atom, changes by −0.23% when squeezed and by +0.22% when stretched, so d ln m/d ln V is 0.22.", "A slope of under 1 eV in the volume is within the method's error, so even its sign is unsure.", "The remaining notes are on the crystal's structure and ground state.", "By the formula's charges, its Bi has a partly filled s shell, so in the real crystal those ions may split into two valences, and have no moments. In our tests the lowest forms of BaBiO₃, SrBiO₃ and BiO₂ had two Bi sites and no moments."]}, "run_times": {"this_property": ["r²SCAN relaxation in a fixed cell, 9 runs (20 atoms, 150 k-points, spin-polarised): from 27 s (1 step) to 2.6 min (5 steps) on 16 vCPUs, summing to 14 min.", "r²SCAN single point with band energies, 3 runs (20 atoms, 150 k-points, bands at 38 k-points, spin-polarised): 28 to 82 s each on 16 vCPUs, summing to 3.0 min.", "Together these used 4.6 vCPU-hours."]}}